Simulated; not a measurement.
{"guest": "Si", "face": "C54-TiSi₂(111)", "about": "Si in place of Ti, from the face inwards. That bears on whether it gathers at the face of a growing film of TiSi2, or is buried in it. The face was cut from the crystal with a = 4.81, b = 8.27, c = 8.54 Å, with Si outermost.", "method": "Plane-wave PAW DFT in VASP 6.6.1, with its usual datasets at 450 eV. rev-vdW-DF2 made the structures, from the proposals of the learned potential PET-MAD. RPBE, BEEF-vdW and r²SCAN+rVV10 are single points on those, with all lengths scaled to each one's own lattice. The face is an ideal one, in a small cell with no other defect, and energies are electronic unless they say otherwise. The slab is Ti18Si36, 10.6 Å thick with its lowest 15 atoms held, in a cell of 0.68 nm² by 24.4 Å. Its k-mesh is 3×2 shifted for structures and 5×4 shifted for energies, which are extrapolated from a Gaussian smearing of 0.2 eV, and have a dipole correction. The slab's runs have no spin, and each state was tested for a magnet from one start in rev-vdW-DF2. As the clean slab relaxed, an atom moved by 1.07 Å from the ideal cut. Against rev-vdW-DF2's, lengths are +0.7% in RPBE, -0.1% in BEEF-vdW, -0.4% in r²SCAN+rVV10. The guest is counted from solid Si, and the atom that it replaces from solid Ti, which needn't be in equilibrium with this compound.", "search": "One Ti atom was replaced in each of 3 of its planes. At each site, PET-MAD relaxed 32 starts up to 1.5 Å off the site, and DFT the lowest one or two that stayed within 2.4 Å of it and left the other atoms on theirs. Any structure in which whole planes of the film had slid was set aside, even if lower, since these values are for the unfaulted film. The guest may be lower between the atoms, on top of the face, or where a neighbour has filled the site, none of which is sought here, and nor is any barrier.", "known_errors": ["Our check against measurements, mostly quoted ones, had only lone atoms in pure metals, with no halogen and only two on a lattice site. It added the interstitials' zero-point energies. For the deepest H's energy against the enthalpy of solution in the bulk, in 14 cases (H), rev-vdW-DF2 was off by a mean 0.11 eV (24% of their mean size), and by 21% in the changes between them, which met our mark. The first figure is 42% in RPBE, 52% in BEEF-vdW and 23% in r²SCAN+rVV10. For the face's state against the deepest, beside the enthalpy of segregation, in 15 cases (C, S, Si and H), rev-vdW-DF2 was off by a mean 0.29 eV (23% of their mean size), and by 56% in the changes between them, which missed our mark. The first figure is 25% in RPBE, 25% in BEEF-vdW and 30% in r²SCAN+rVV10. Those on a lattice site were off by 0.70 eV (50%) and 0.75 eV (79%), against measurements that we had marked beforehand as weak.", "In random samples, the differences between a case's states and tops moved by a mean 0.01 eV (1% of their mean size) and at most 0.10 eV, in 174 cases, with two more k-points each way in rev-vdW-DF2. Lone atoms' formation energies then moved by a mean 0.01 eV (1% of their mean size) and at most 0.14 eV, in 171 cases. The Bader charges' grid wasn't tested.", "Our DFT code, a second code with its own datasets, differed on the energies between states and tops by a mean 0.02 eV (1% of their mean size) and at most 0.14 eV, in 122 cases, and in r²SCAN+rVV10 by a mean 0.02 eV (1% of their mean size) and at most 0.15 eV, in 122 cases. It didn't repeat the formation energies.", "On lattice sites, a larger slab moved those differences in rev-vdW-DF2 by a mean 0.11 eV (13% of their mean size) and at most 0.53 eV, in 18 cases, and the formation energies by a mean 0.09 eV (5% of their mean size) and at most 0.59 eV, in 20 cases.", "Between the atoms, a larger slab moved those differences in rev-vdW-DF2 by a mean 0.08 eV (4% of their mean size) and at most 0.37 eV, in 9 cases, and the formation energies by a mean 0.05 eV (4% of their mean size) and at most 0.20 eV, in 9 cases.", "With three times the starts, on the same potential, 1 of 119 states and 1 of 15 tops were new or over 0.05 eV lower."], "sites": [{"site_under_the_outermost_atoms_Å": 1.0, "the_guest_lies": "in the site", "formation_energy_eV": {"rev-vdW-DF2": 2.62, "RPBE": 2.55, "BEEF-vdW": 2.66, "r²SCAN+rVV10": 2.9, "range": "0.35 eV, 13% of their mean size", "signs": "agree"}, "energy_over_that_at_4.7_Å_eV": {"rev-vdW-DF2": -1.43, "RPBE": -1.4, "BEEF-vdW": -1.43, "r²SCAN+rVV10": -1.55, "range": "0.15 eV, 10% of their mean size", "signs": "agree"}, "in_rev-vdW-DF2": {"move_off_the_site_Å": 0.5, "height_over_the_clean_face's_outermost_atoms_Å": -0.97, "nearest_neighbours_Å": {"Si": [2.43, 2.45, 2.57, 2.59, 2.59, 2.77, 2.84], "Ti": [2.7]}, "bader_charge_e": -0.07, "largest_move_of_a_film_atom_Å": 0.59, "it_and_its_neighbours_Å": "Si 0.00 0.00 -0.97; Si 2.12 1.04 -0.38; Si -1.74 -1.72 -0.78; Si -1.83 1.58 -0.09; Si 0.35 0.65 -3.46; Si 2.05 -1.26 -0.02; Ti 0.36 2.56 -1.75; Si 1.88 -1.42 -2.42; Si -1.28 -1.34 -3.13"}}, {"site_under_the_outermost_atoms_Å": 1.8, "the_guest_lies": "beside or over the vacancy, rather than in it", "formation_energy_eV": {"rev-vdW-DF2": 3.54, "RPBE": 3.5, "BEEF-vdW": 3.64, "r²SCAN+rVV10": 3.87, "range": "0.37 eV, 10% of their mean size", "signs": "agree"}, "energy_over_that_at_4.7_Å_eV": {"rev-vdW-DF2": -0.51, "RPBE": -0.46, "BEEF-vdW": -0.45, "r²SCAN+rVV10": -0.58, "range": "0.13 eV, 26% of their mean size", "signs": "agree"}, "in_rev-vdW-DF2": {"move_off_the_site_Å": 1.57, "height_over_the_clean_face's_outermost_atoms_Å": -0.42, "nearest_neighbours_Å": {"Si": [2.41, 2.45, 2.48, 2.67], "Ti": [2.64, 2.74]}, "bader_charge_e": -0.23, "largest_move_of_a_film_atom_Å": 0.9, "it_and_its_neighbours_Å": "Si 0.00 0.00 -0.42; Si 1.68 1.52 0.41; Si 1.02 1.33 -2.20; Si 0.83 -2.29 -0.86; Ti -1.10 2.34 -0.95; Si -2.62 0.38 -0.71; Ti 2.63 -0.54 -0.95"}}, {"site_under_the_outermost_atoms_Å": 4.7, "the_guest_lies": "in the site", "formation_energy_eV": {"rev-vdW-DF2": 4.05, "RPBE": 3.95, "BEEF-vdW": 4.09, "r²SCAN+rVV10": 4.44, "range": "0.49 eV, 12% of their mean size", "signs": "agree"}, "in_rev-vdW-DF2": {"move_off_the_site_Å": 0.49, "height_over_the_clean_face's_outermost_atoms_Å": -4.98, "nearest_neighbours_Å": {"Si": [2.42, 2.53, 2.63, 2.63, 2.65, 2.71, 2.82, 2.91], "Ti": [2.77, 2.93]}, "bader_charge_e": -0.07, "largest_move_of_a_film_atom_Å": 0.23, "it_and_its_neighbours_Å": "Si 0.00 0.00 -4.98; Si -0.48 -1.27 -6.98; Si -1.28 1.89 -6.05; Si 0.51 1.76 -3.09; Si -1.13 -2.29 -4.34; Si -1.94 0.83 -3.37; Si 1.20 0.74 -7.29; Ti -2.69 -0.25 -5.59; Si 2.65 0.66 -4.28; Si -0.24 -1.12 -2.30; Ti 1.17 2.62 -5.57"}}], "doubts": ["Some of these results are doubtful; see the notes after them."], "notes_on_the_results": {"doubts": ["The state at 1.0 Å has a whole plane of the film shifted sideways by 0.3 Å, so its energy may depend on the slab's size."]}, "run_times": ["rev-vdW-DF2 single points on a crystal at several volumes in VASP, 3 runs (2 to 6 atoms): 395 to 784 s each on 16 vCPUs (AMD EPYC).", "RPBE single points on a crystal at several volumes in VASP, 3 runs (2 to 6 atoms): 23 to 281 s each on 16 vCPUs (AMD EPYC).", "BEEF-vdW single points on a crystal at several volumes in VASP, 3 runs (2 to 6 atoms): 395 to 917 s each on 16 vCPUs (AMD EPYC).", "r²SCAN+rVV10 single points on a crystal at several volumes in VASP, 3 runs (2 to 6 atoms): 160 to 1,004 s each on 16 vCPUs (AMD EPYC).", "a search with the learned potential PET-MAD, 4 runs (54 atoms): 52 to 81 s each on 16 vCPUs (AMD EPYC).", "rev-vdW-DF2 relaxation of a slab in VASP, with the learned potential PET-MAD choosing the steps, 7 runs (54 atoms): 353 to 732 s each on 16 vCPUs (AMD EPYC, Intel Xeon).", "rev-vdW-DF2 single point on a slab in VASP, with Bader's charges by critic2, 6 runs (54 atoms): 411 to 850 s each on 16 vCPUs (AMD EPYC, Intel Xeon).", "RPBE, BEEF-vdW and r²SCAN+rVV10 single points on a slab in VASP, 4 runs (54 atoms): 1,650 to 4,766 s each on 16 vCPUs (AMD EPYC).", "rev-vdW-DF2 test for spin in VASP, 4 runs (54 atoms): 840 to 4,114 s each on 16 vCPUs (AMD EPYC)."]}